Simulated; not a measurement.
{"reaction": "ZrBr2 → ZrBr + Br", "what": "Loss of Br from zirconium dibromide as a radical, in the gas", "about": "Each species is calculated as one uncharged molecule in vacuum, in its lowest form found, whatever its form in a real solid, liquid or vapour. Molecules are chosen to fill series, and some have never been made.", "series": ["Loss of Br from MBr2 as a radical, in the gas", "Loss of X from ZrX2 as a radical, in the gas", "Loss of Br from ZrBrₙ as a radical, in the gas"], "method": {"program": "The DFT code, in Gaussian basis sets, with all electrons and scalar relativity (X2C).", "structures": "Shapes, conformers and spins were searched with the learned potential OrbMol-v2. The lowest few of each spin were then relaxed in PBE0-D3(BJ), which also gave the harmonic vibrations. That used x2c-TZVPPall on C and H, and the energies' basis on other atoms.", "energies": "Single points on those structures, each with a search for lower electronic states, in x2c-TZVPPall (quadruple zeta from K on) with added diffuse functions, and with no counterpoise correction. Open shells are unrestricted, and so is a singlet where that lowers it. Each species has the spin that is lowest in ωB97M-V, which is the main method. ωB97M(2) is a double hybrid. Its second-order term can fail badly for a partly filled d shell, above all in the first row.", "CCSD(T)": "On restricted Hartree–Fock orbitals, in x2c-TZVPPall, plus MP2's change on going to x2c-QZVPPall with added diffuse functions. Hf to Hg instead have cc-pwCVTZ-PP and cc-pwCVQZ-PP, with core potentials. The valence is correlated, with any shells just under it, and the rest is frozen. It isn't extrapolated to a complete basis.", "thermal_terms": "An ideal gas at 1 bar, of rigid rotors with PBE0-D3(BJ)'s unscaled harmonic vibrations. The entropy of modes under about 100 cm⁻¹ is damped by Grimme's formula. Only one conformer counts, so entropies and free energies of floppy molecules are rough. All the methods share these terms, and the spin–orbit shift.", "charges_and_bond_orders": "Intrinsic charges and spin populations come from the DFT code's own form of intrinsic atomic orbitals, and bond orders are Wiberg–Mayer indices in similar orbitals.", "spin_orbit_coupling": "Its shift is that of self-consistent two-component PBE0, in a triple-zeta basis with spin–orbit core potentials on heavy atoms. A light degenerate radical has its first-order lowering instead, and a free F, Cl or Br atom has its hydride's shift plus that lowering (an atom's from the DFT code's built-in PBE atom)."}, "check_against_measurements": "This reaction counts as unchecked, as the check had too few cases like it. On 30 measured transition metals' bond enthalpies (nearly all to F, Cl or methyl, and none of them to Zr or Hf), ωB97M-V is off by a mean of 18 kJ/mol (4.8%), and passes the marks that were set beforehand.", "check_of_the_search": "Of 139 random reactions that were searched again, with 2.5 times the effort and other random starts, 0 of 263 species and 2 of 32 saddles came out over 4 kJ/mol lower. The largest fall in a barrier was 41 kJ/mol (13%). The reaction enthalpies moved by a mean of 0.1 kJ/mol (0.04%). That leaves out 1 whose repeat hadn't ended.", "doubts": ["ZrBr has a degenerate ground state, whose spin–orbit lowering (about 7 kJ/mol to first order) is treated only roughly, and may be missed in part or wholly. Every method shares that error.", "Some of these results are doubtful; see the notes after them."], "products_less_reactants": {"enthalpy_at_298_K_kJ_per_mol": {"ωB97M-V": 445.9, "PBE0-D3(BJ)": 446.2, "r²SCAN-D4": 448.3, "ωB97M(2)": 463.6, "CCSD(T)": 465.6}, "agreement": "The 5 values agree on its sign. They span 20 kJ/mol, or 4% of ωB97M-V's.", "its_parts_kJ_per_mol": {"ωB97M-V electronic energy": 461.0, "spin–orbit shift": -15.6, "PBE0-D3(BJ) zero-point energy": -1.8, "heating to 298 K": 2.2}, "PBE0-D3(BJ)_entropy_at_298_K_J_per_mol_K": 109, "ωB97M-V_Gibbs_energy_at_1_bar_kJ_per_mol": {"298 K": 413, "500 K": 390, "700 K": 366}, "D3(BJ)_dispersion's_part_of_PBE0's_value_kJ_per_mol": 3.8}, "the_broken_bond_in_PBE0-D3(BJ)": {"ligand": "Br", "distances_Å": {"Zr–Br": 2.495}, "bond_order": 1.01, "relaxed_force_constant_N_per_m": 181, "ligand's_intrinsic_charge_e": -0.38, "ligand's_Bader_charge_e": -0.66, "electronic_energy_to_part_the_unrelaxed_fragments_kJ_per_mol": 461, "their_relaxation_afterwards_kJ_per_mol": {"the rest": 0, "the ligand": 0}}, "ceilings_on_the_rate": {"method": "A rough ceiling, as no path was searched: the equilibrium constant, times the rate at which the two products would rejoin if every collision of hard spheres 5 Å across did so, and at most kT/h. A barrier to rejoining, a change of spin or the need to line up makes the real rate lower, perhaps by powers of ten. It's the forward rate alone, in the high-pressure limit, so a small molecule at a reactor's pressure can be far slower, and a surface far faster. The rates aren't checked against measurements, and an error of 10 kJ/mol changes one 8-fold at 300 °C. The methods share their entropies, whose error can be tenfold too, and isn't in the spread.", "200 °C": {"log10_of_the_rate_per_s": {"ωB97M-V": -33.7, "PBE0-D3(BJ)": -33.7, "r²SCAN-D4": -34.0, "ωB97M(2)": -35.6, "CCSD(T)": -35.9}, "spread_across_methods_in_powers_of_ten": 2.2, "in_ωB97M-V": {"set_by": "the products' parting", "ΔH_kJ_per_mol": 447, "log10_of_the_prefactor_of_exp(−ΔH/RT)_per_s": 15.7}}, "300 °C": {"log10_of_the_rate_per_s": {"ωB97M-V": -25.1, "PBE0-D3(BJ)": -25.1, "r²SCAN-D4": -25.3, "ωB97M(2)": -26.7, "CCSD(T)": -26.9}, "spread_across_methods_in_powers_of_ten": 1.8, "in_ωB97M-V": {"set_by": "the products' parting", "ΔH_kJ_per_mol": 448, "log10_of_the_prefactor_of_exp(−ΔH/RT)_per_s": 15.7}}, "400 °C": {"log10_of_the_rate_per_s": {"ωB97M-V": -19.0, "PBE0-D3(BJ)": -19.0, "r²SCAN-D4": -19.2, "ωB97M(2)": -20.4, "CCSD(T)": -20.5}, "spread_across_methods_in_powers_of_ten": 1.5, "in_ωB97M-V": {"set_by": "the products' parting", "ΔH_kJ_per_mol": 448, "log10_of_the_prefactor_of_exp(−ΔH/RT)_per_s": 15.8}}}, "species": [{"species": "ZrBr2", "name": "zirconium dibromide", "formula": "Br2Zr", "spin": "triplet", "⟨S²⟩_in_ωB97M-V": 2.003, "spins_tried": ["singlet", "triplet"], "electronic_energies_of_other_low_spins_over_this_one_kJ_per_mol": {"broken-symmetry singlet (a mixture of spins, with ⟨S²⟩ = 0.87 in ωB97M-V)": {"ωB97M-V": 8.6, "PBE0-D3(BJ)": 16.4, "r²SCAN-D4": 16.7, "ωB97M(2)": 14.7}}, "starts_relaxed": {"by the learned potential": 18, "by DFT, until clearly higher": 6}, "in_PBE0-D3(BJ)": {"bonds_to_the_centre": [{"ligand": "Br", "count": 2, "distances_Å": {"Zr–Br": 2.495}, "bond_order": 1.01, "relaxed_force_constant_N_per_m": 181, "ligand's_intrinsic_charge_e": -0.38}], "angles_degrees": {"Br–Zr–Br": [146]}, "centre's_charge_e": {"intrinsic": 0.77, "Bader": 1.31}, "centre's_intrinsic_spin_population": 2.06, "dipole_moment_D": 1.55, "highest_filled_level_eV": -5.76, "orbital_gap_eV": 2.9, "zero_point_energy_kJ_per_mol": 3.4, "entropy_at_298_K_J_per_mol_K": 331, "strongest_harmonic_infrared_bands_[cm⁻¹,km/mol]": [[226, 5], [307, 93]], "atoms_Å": "Zr 0.000 0.000 0.000; Br 2.419 0.451 0.413; Br -2.084 0.739 -1.155"}}, {"species": "ZrBr", "name": "zirconium monobromide", "formula": "BrZr", "spin": "quartet", "⟨S²⟩_in_ωB97M-V": 3.753, "spins_tried": ["doublet", "quartet"], "electronic_energies_of_other_low_spins_over_this_one_kJ_per_mol": {"broken-symmetry doublet (a mixture of spins, with ⟨S²⟩ = 1.06 in ωB97M-V)": {"ωB97M-V": 5.9, "PBE0-D3(BJ)": 23.1, "r²SCAN-D4": 23.2, "ωB97M(2)": 10.0}}, "starts_relaxed": {"by the learned potential": 18, "by DFT, until clearly higher": 2}, "in_PBE0-D3(BJ)": {"bonds_to_the_centre": [{"ligand": "Br", "count": 1, "distances_Å": {"Zr–Br": 2.498}, "bond_order": 1.08, "relaxed_force_constant_N_per_m": 174, "ligand's_intrinsic_charge_e": -0.4}], "centre's_charge_e": {"intrinsic": 0.4, "Bader": 0.66}, "centre's_intrinsic_spin_population": 3.01, "dipole_moment_D": 3.89, "highest_filled_level_eV": -4.93, "orbital_gap_eV": 2.97, "zero_point_energy_kJ_per_mol": 1.6, "entropy_at_298_K_J_per_mol_K": 265, "strongest_harmonic_infrared_bands_[cm⁻¹,km/mol]": [[264, 23]], "atoms_Å": "Zr 0.000 0.000 0.000; Br -2.414 -0.218 -0.606"}}, {"species": "Br", "name": "bromine atom", "formula": "Br", "smiles": "[Br]", "spin": "doublet", "⟨S²⟩_in_ωB97M-V": 0.752}], "notes_on_the_results": {"doubts": ["In ωB97M-V the broken-symmetry singlet (a mixture of spins, with ⟨S²⟩ = 0.87 in ωB97M-V) of ZrBr2 is only 9 kJ/mol higher, which is too little to be sure of its spin.", "In ωB97M-V the broken-symmetry doublet (a mixture of spins, with ⟨S²⟩ = 1.06 in ωB97M-V) of ZrBr is only 6 kJ/mol higher, which is too little to be sure of its spin."]}, "run_times": ["search over shapes, conformers and spins, with the learned potential OrbMol-v2, 2 runs (2 to 3 atoms): 15 s each on 4 vCPUs (AMD EPYC).", "PBE0-D3(BJ) relaxations and vibrations, in the DFT code, 3 runs (1 to 3 atoms): 7 to 1,907 s each on 4 vCPUs (AMD EPYC, Intel Xeon).", "single points in four functionals, with PBE0's charges and bond orders, in the DFT code, 5 runs (1 to 3 atoms): 12 to 356 s each on 4 vCPUs (AMD EPYC, Intel Xeon).", "PBE0 single points without and with spin–orbit coupling, in the DFT code, 3 runs (2 to 3 atoms): 3 to 71 s each on 4 vCPUs (AMD EPYC, Intel Xeon).", "CCSD(T) in a triple-zeta basis, and MP2 in a quadruple-zeta one, in the DFT code (3 atoms): 148 s on 8 vCPUs (AMD EPYC).", "CCSD(T) in a triple-zeta basis, and MP2 in a quadruple-zeta one, in the DFT code, 2 runs (1 to 2 atoms): 4 to 153 s each on 4 vCPUs (AMD EPYC).", "PBE0-D3(BJ) single points of the two unrelaxed fragments, in the DFT code (2 atoms): 18 s on 4 vCPUs (AMD EPYC)."]}